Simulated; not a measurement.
{"formula": "La5S6", "space_group": "C2/m", "property": "orbital make-up of the electronic states", "method": {"name": "r²SCAN+rVV10, with Löwdin's projections of the states", "program": "our DFT code", "known_error": "In our tests on 61 crystals, our DFT code and VASP agreed within 0.05 eV on a centre and 1 point on a share nine times in ten, but another choice of orbitals often changes a share by 10 to 60% of itself, and typically moves a centre by 0.1 eV, or by 0.3 for an early metal's d and 0.7 for a metal's p."}, "notes": ["Our DFT code projects the states on free atoms' orbitals, made orthogonal by Löwdin's method, and our own script averages over energy, so counts and shares are approximate.", "A shell's centre is the mean energy of the middle 80% of its filled states, over all its element's atoms, and its marks are the means around their 10% and 90% points. Its count includes its share of the bonds, so a formally empty shell has one too.", "Energies are from the Fermi level, and states are counted down to −12 eV, or −17 for La 5d and S 3p. A shell may have gaps between its marks, so its centre is a mean and needn't be a level. Weight in a distant band can pull a mark far out, and the centre too.", "Densities of states are of both spins, and are converged to about 5%, except beside narrow peaks and in dips. Those at the Fermi level are averaged over about 0.1 eV, so beside a steep edge they take in its tail.", "The rest of the states lies in shells that aren't named, such as most elements' outer s, or in no orbital, as between the atoms. Most metals' empty p shells aren't projected on, so their neighbours' counts and shares take in part of that weight.", "The d shell of La is wide enough to take in part of the neighbours' states, so its weight in the filled states and at the Fermi level can be too high.", "The f shell of La is empty in the free atom, so its count is mixed in from other states, and its weight in the filled states and at the Fermi level depends much on the projection."], "structure": {"cell": {"a": 7.2, "b": 12.432, "c": 7.141, "beta": 109.43}, "sites": [["La", "2a", 0, 0, 0], ["La", "4g", 0, 0.3382, 0], ["La", "4h", 0, 0.167, 0.5], ["S", "4i", 0.2465, 0, 0.7464], ["S", "8j", 0.2459, 0.1689, 0.2458]], "relaxed_in": "r²SCAN+rVV10", "starting_structure": "a calculated one from the Alexandria database"}, "values": {"filled_shells": {"La 5d": {"electrons_per_atom": 1.9, "centre_eV": null, "lower_mark_eV": null, "upper_mark_eV": -0.3}, "La 4f": {"electrons_per_atom": 0.2, "centre_eV": -2.98, "lower_mark_eV": -4.5, "upper_mark_eV": -0.2}, "S 3p": {"electrons_per_atom": 4.6, "centre_eV": -4.09, "lower_mark_eV": -5.0, "upper_mark_eV": -3.3}}, "states_at_the_fermi_level_per_eV_per_atom": 0.47, "mean_states_per_eV_per_atom_in_ranges_from_the_fermi_level": {"−1.5 to 0 eV": 0.18, "−0.3 to 0 eV": 0.42, "0 to 0.3 eV": 0.5, "0 to 1.5 eV": 0.77}, "shares_at_the_fermi_level_percent": {"La 5d": 75, "La 4f": 13, "S 3p": 7, "the rest": 4}, "states_at_the_fermi_level_per_eV_per_atom_of_its_element": {"La 5d": 0.78, "La 4f": 0.14, "S 3p": 0.062}}, "ground_state": {"method": "r²SCAN+rVV10", "program": "our DFT code", "energy_above_hull_meV_per_atom": 62, "magnetic_order": "none"}, "notes_on_the_results": {"notes": ["Part of La 5d lies far down, among the s bands, which pull its lower mark down to −10.5 eV, and can pull its centre too, which comes out at −3.86 eV, so neither is given as a value.", "Within 1.5 eV of the Fermi level the density of states, per eV and atom and averaged over about 0.1 eV, is highest (1.88) at the upper end of that range. Unaveraged, it is under 0.002, as in a gap or a very light band, from about −3.07 to −1.07 eV."]}, "run_times": {"this_property": ["Our DFT code, r²SCAN+rVV10 single point with density of states (11 atoms, 6×6×6 k-mesh, 1,210-point k-mesh for the density of states): 49 s on 16 vCPUs (AMD EPYC)."]}}